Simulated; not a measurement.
{"formula": "Rb2MoO4", "space_group": "Pnma", "property": "orbital make-up of the electronic states", "method": {"name": "r²SCAN, with Löwdin's projections of the states", "program": "our DFT code", "known_error": "In our tests on 61 crystals, our DFT code and VASP agreed within 0.05 eV on a centre and 1 point on a share nine times in ten, but another choice of orbitals often changes a share by 10 to 60% of itself, and typically moves a centre by 0.1 eV, or by 0.3 for an early metal's d and 0.7 for a metal's p."}, "notes": ["Our DFT code projects the states on free atoms' orbitals, made orthogonal by Löwdin's method, and our own script averages over energy, so counts and shares are approximate.", "A shell's centre is the mean energy of the middle 80% of its filled states, over all its element's atoms, and its marks are the means around their 10% and 90% points. Its count includes its share of the bonds, so a formally empty shell has one too.", "What a shell has below the lowest energy that is counted, as in the 2s bands of N, O and F, is left out, so its count can be short.", "Energies are from the valence-band top, and states are counted down to −12 eV, or −17 for Rb 4p. A shell may have gaps between its marks, so its centre is a mean and needn't be a level. Weight in a distant band can pull a mark far out, and the centre too.", "The shares of the highest filled and the lowest empty state are means over any states that are degenerate with them. Those within 0.3 eV can differ, since a flatter band nearby can outweigh that state.", "The rest of the states lies in shells that aren't named, such as most elements' outer s, or in no orbital, as between the atoms. Most metals' empty p shells aren't projected on, so their neighbours' counts and shares take in part of that weight.", "These states are calculated without spin–orbit coupling, which would split Rb 4p.", "The remaining notes are on the crystal's structure and ground state.", "A real form can lie above another if it is made at high pressure or temperature. DFT can also misrank two forms, as r²SCAN puts rutile above anatase, and hcp Co above bcc.", "In a wide-gap oxide of Ti, V, Nb, Ta, Mo or W, the gap in r²SCAN is typically 0 to 15% below the measured edge of absorption, by our tests."], "caution": "The crystal's structure or ground state is in some doubt; see the notes after the results.", "values": {"filled_shells": {"Rb 4p": {"electrons_per_atom": 6.0, "centre_eV": -8.29, "lower_mark_eV": -8.7, "upper_mark_eV": -7.8}, "Mo 4d": {"electrons_per_atom": 3.5, "centre_eV": -2.95, "lower_mark_eV": -3.2, "upper_mark_eV": -2.8}, "O 2p": {"electrons_per_atom": 4.9, "centre_eV": -1.25, "lower_mark_eV": -3.1, "upper_mark_eV": -0.2}}, "shares_within_0.3_eV_of_the_valence_band_top_percent": {"O 2p": 98, "the rest": 2}, "shares_within_0.3_eV_of_the_conduction_band_bottom_percent": {"Mo 4d": 53, "O 2p": 37, "the rest": 9}, "shares_of_the_highest_filled_state_percent": {"O 2p": 99, "the rest": 1}, "shares_of_the_lowest_empty_state_percent": {"Mo 4d": 52, "O 2p": 35, "the rest": 13}}, "structure": {"cell": {"a": 8.115, "b": 6.341, "c": 11.11}, "sites": [["Rb", "4c", 0.0006, 0.25, 0.2078], ["Rb", "4c", 0.3364, 0.25, 0.925], ["Mo", "4c", 0.282, 0.25, 0.5806], ["O", "4c", 0.1892, 0.25, 0.4357], ["O", "4c", 0.4985, 0.25, 0.5678], ["O", "8d", 0.2154, 0.0222, 0.6586]], "relaxed_in": "r²SCAN", "starting_structure": "a calculated one from the Materials Project"}, "ground_state": {"method": "r²SCAN", "program": "our DFT code", "energy_above_hull_meV_per_atom": 7, "magnetic_order": "none"}, "notes_on_the_results": {"notes": ["The highest energy at which Rb 4p holds most of the states is −7.71 eV, and the next band begins 4.40 eV above that.", "The remaining notes are on the crystal's structure and ground state.", "The crystal lies 7 meV per atom above another structure of this formula, a measured one (COD 2107023) in space group C2/m."]}, "run_times": {"this_property": ["Our DFT code, r²SCAN single point with density of states (28 atoms, 36 k-points, 315-point k-mesh for the density of states): 33 s on 16 vCPUs (AMD EPYC)."]}}